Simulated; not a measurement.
{"formula": "AcCrO4F", "space_group": "C2/m", "property": "refractive index and optical absorption", "method": {"name": "r²SCAN by independent particles, moved to HSE06's gap, without excitons, local fields, phonons or spin–orbit coupling", "program": "dft", "known_error": "In our tests on 54 crystals with direct gaps over 1.2 eV, it missed the refractive index measured below the gap by 3% on average, while Abbe numbers were about a quarter too high, and absorption near the edge was often only half the measured."}, "notes": ["The chromate ion also absorbs light below this gap, by an excitation within the ion, so the gap is no edge of absorption. The onsets and the Abbe number are then too high, and the index too low.", "The onsets share the error of HSE06's gap. We have no test on chromates, and in our tests on 35 oxides of other early transition metals with wide gaps, HSE06 lay 1.0 eV above the measured edge of absorption on average.", "Coordinates of k are in the reciprocal axes of the conventional cell.", "The remaining notes are on the crystal's structure and ground state.", "In a chromate or an alkali metal's vanadate, the gap in r²SCAN can be too wide, as four were by 15 to 23% in our tests."], "structure": {"cell": {"a": 9.897, "b": 7.736, "c": 7.022, "beta": 105.09}, "sites": [["Ac", "4i", 0.2089, 0, 0.1254], ["Cr", "4i", 0.3528, 0, 0.7331], ["O", "4i", 0.2644, 0, 0.5043], ["O", "4i", 0.4817, 0, 0.2522], ["O", "8j", 0.189, 0.3308, 0.1474], ["F", "4i", 0.0226, 0, 0.8231]], "relaxed_in": "r²SCAN", "starting_structure": "a guess, made by putting other elements into a known structure and scaling its cell"}, "values": {"refractive_index_at_long_wavelengths": 1.85, "electronic_permittivity": 3.44, "refractive_index_at_589_nm": 1.91, "refractive_index_at_589_nm_by_polarisation": {"along b": 1.85, "nearly perpendicular to the bc plane": 1.93, "at 7° from c": 1.95}, "birefringence_at_long_wavelengths": 0.083, "birefringence_at_589_nm": 0.093, "abbe_number": 20, "onset_of_direct_absorption_at_1_per_μm_eV": 4.26, "onset_above_band_gap_eV": 0.18, "onset_of_direct_absorption_at_10_per_μm_eV": 4.39, "direct_absorption_at_589_nm_per_μm": 0, "efficiency_of_an_ideal_solar_cell_0.5_μm_thick_by_direct_absorption_percent": 0.0}, "ground_state": {"method": "r²SCAN", "program": "dft", "energy_above_hull_meV_per_atom": 16, "magnetic_order": "none"}, "notes_on_the_results": {"notes": ["Every transition is moved up by 1.16 eV, which makes the least direct gap 4.24 eV, as in HSE06. The band gap in HSE06 is 4.08 eV, and without phonons nothing is absorbed between the two.", "The transition across r²SCAN's least direct gap, at a point near k = (0.05, 0, 0.28), is weak: its Kane energy 2|p|²/m is 0.07 eV, as a mean over polarisations. The first transition at that point whose mean Kane energy is 1 eV or more lies 2.07 eV higher.", "Some polarisation reaches 1 per μm at 4.24 eV, and at 4.36 eV all of them do, a spread of 0.11 eV. The first polarisation lies along b and the last at 21° from c, 90° apart.", "Up to 11 eV, the mean ε₂, smoothed by 0.1 eV, has peaks of 5.1 at 4.8 eV, 3.4 at 6.4 eV, 4.3 at 7.8 eV and 2.3 at 9.8 eV."]}, "run_times": {"this_property": ["HSE06 single point with band energies (14 atoms, 45 k-points, bands at 7 k-points): 28 s on 32 vCPUs (Intel Xeon).", "r²SCAN single point with independent-particle optics, 2 runs (14 atoms, 75 k-points): 48 s (1 k-point for the optics, 59 empty bands) and 9.6 min (86 empty bands, k·p interpolation between the k-points) on 4 vCPUs (Intel Xeon).", "Together these used 56 vCPU-minutes."]}}